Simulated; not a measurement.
{"formula": "Tl3(CO3)F", "space_group": "P6_3/m", "property": "relaxed structure and formation energy", "method": {"name": "r²SCAN", "program": "our DFT code", "known_error": "On oxides and halides in our tests, it missed measured formation enthalpies by 0.07 eV per atom and volumes by 1% on average. Its competing phases and elements may have used any of our builds. Put on one zero, their energies agreed within 0.13 meV per atom in nine of ten, but about one magnetic run in fifty ended in another state."}, "notes": ["The values with spin–orbit coupling rest on a further run, with no atom moved. All the others leave it out. In our tests on six compounds, our DFT code and VASP differed by 0.01 eV per atom on average in the coupling's effect on the formation energy.", "The hull is built from a list of measured and predicted phases of these elements, in the same method. Most of those were relaxed by a learned potential and then loosely by DFT, which in a few left the potential's cell as it was.", "Without spin–orbit coupling, which lowers free atoms of Tl, Pb, Bi and Po, the cohesive energy is too high.", "The formation energy is relative to hcp Tl, graphite, O₂ molecules and F₂ molecules.", "The gap in r²SCAN is typically 20 to 30% too narrow, by our tests.", "With spin–orbit coupling a gap in r²SCAN is usually too narrow, so it needn't be nearer the real one than the gap without."], "caution": "Some of these results are doubtful; see the notes after them.", "values": {"formation_energy_eV_per_atom": -1.385, "energy_above_hull_meV_per_atom": 6, "cohesive_energy_eV_per_atom": 4.29, "band_gap_eV": 2.94, "gap_is_direct": false, "least_direct_gap_eV": 3.28, "density_g_per_cm3": 7.82, "volume_Å3_per_atom": 18.38, "magnetic_order": "none", "formation_energy_with_spin_orbit_eV_per_atom": -1.32, "band_gap_with_spin_orbit_eV": 2.8, "least_direct_gap_with_spin_orbit_eV": 3.16, "dimensions_of_bonding": 3, "is_polar": false, "nearest_neighbours_Å": {"C–O": 1.29, "Tl–O": 2.6, "Tl–F": 2.73}, "neighbours": {"Tl": "5 O at 2.60 to 3.16 Å and 2 F at 2.73 Å", "C": "3 O at 1.29 Å", "O": "1 C at 1.29 Å and 5 Tl at 2.60 to 3.16 Å", "F": "6 Tl at 2.73 Å"}, "shortest_distances_of_other_pairs_Å": {"Tl–C": 3.13, "Tl–Tl": 3.77}, "lowest_mixture_of_other_formulas": [{"formula": "Tl2CO3", "space_group": "C2/m", "share_of_atoms": 0.75, "formation_energy_eV_per_atom": -1.226, "structure_is_from": "the Materials Project"}, {"formula": "TlF", "space_group": "Pbcm", "share_of_atoms": 0.25, "formation_energy_eV_per_atom": -1.882, "structure_is_from": "the Materials Project"}], "energy_above_that_mixture_meV_per_atom": 6}, "measured": ["Measured on Tl3CO3F (P21/m): volume 18.27 Å³/atom (diffraction)."], "structure": {"cell": {"a": 7.516, "c": 6.011}, "sites": [["Tl", "6h", 0.3367, 0.0848, 0.25], ["C", "2c", "1/3", "2/3", 0.25], ["O", "6h", 0.1732, 0.6879, 0.25], ["F", "2b", 0, 0, 0]], "relaxed_in": "r²SCAN", "before_relaxation": {"source": "a calculated one from the Materials Project", "space_group": "P2_1/m", "cell": {"a": 7.629, "b": 6.25, "c": 7.645, "beta": 119.89}, "sites": [["Tl", "2e", 0.0845, 0.25, 0.7493], ["Tl", "2e", 0.2534, 0.25, 0.3336], ["Tl", "2e", 0.6657, 0.25, 0.9169], ["C", "2e", 0.6712, 0.25, 0.3331], ["O", "2e", 0.4903, 0.25, 0.1752], ["O", "2e", 0.6937, 0.25, 0.5138], ["O", "2e", 0.8297, 0.25, 0.3101], ["F", "2a", 0, 0, 0]]}}, "notes_on_the_results": {"notes": ["DFT reaches this structure both by itself and after a learned potential has taken the relaxation's first steps. Its relaxation looked for no distortion of lower symmetry, except any that an order of spins or orbitals brings. A separate calculation of its harmonic phonons, in the same method, gave an imaginary mode. That may mean that the crystal would distort at 0 K. These values are for the structure as given.", "The crystal's relaxation began in space group P2_1/m with 16 atoms in the primitive cell, and ended within 0.03 Å of the higher symmetry of space group P6_3/m.", "Through its 5 O and 2 F, Tl shares faces with 6 Tl, edges with 2 Tl and 1 C, and corners with 8 Tl and 3 C. Through its 3 O, C shares edges with 3 Tl, and corners with 9 Tl.", "No other structure of this formula was found to lie lower.", "No moments survive from a start with parallel spins.", "The band gap is indirect, from a point near k = (0.5, 0, 0.39) to a point near k = (0, 0, 0.08). The least direct gap lies at a point near k = (0, 0, 0.08). Here k is in the reciprocal axes of the conventional cell."]}, "run_times": {"relaxation_and_ground_state": ["Our DFT code, r²SCAN single point, 3 runs (16 atoms): from 13 s (24 k-points) to 21 s (36 k-points, spin-polarised) on 4 vCPUs (AMD EPYC), summing to 51 s.", "Our DFT code, r²SCAN relaxation, 2 runs (16 atoms): 11 s (36 k-points, 8 steps) and 13 s (120 k-points, 2 steps) on 16 vCPUs (AMD EPYC).", "Our DFT code, r²SCAN relaxation, 2 runs (16 atoms, 24 k-points): 12 s (4 steps) and 15 s (5 steps) on 4 vCPUs (AMD EPYC).", "Our DFT code, r²SCAN single point with band energies, 3 runs (16 atoms, 36 k-points): from 8 s (bands at 48 k-points) to 10 s (bands at 103 k-points) on 16 vCPUs (AMD EPYC), summing to 26 s.", "Our DFT code, r²SCAN+SOC single point with band energies, 2 runs (16 atoms, 24 k-points): 12 s (bands at 16 k-points) and 18 s (with a search for the band edges over many further k-points) on 16 vCPUs (AMD EPYC).", "Together these used 27 vCPU-minutes."]}}